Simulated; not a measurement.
{"formula": "NaGa3O2F6", "space_group": "P-3m1", "property": "orbital make-up of the electronic states", "method": {"name": "r²SCAN, with Löwdin's projections of the states", "program": "our DFT code", "known_error": "In our tests on 61 crystals, our DFT code and VASP agreed within 0.05 eV on a centre and 1 point on a share nine times in ten, but another choice of orbitals often changes a share by 10 to 60% of itself, and typically moves a centre by 0.1 eV, or by 0.3 for an early metal's d and 0.7 for a metal's p."}, "notes": ["Our DFT code projects the states on free atoms' orbitals, made orthogonal by Löwdin's method, and our own script averages over energy, so counts and shares are approximate.", "A shell's centre is the mean energy of the middle 80% of its filled states, over all its element's atoms, and its marks are the means around their 10% and 90% points. Its count includes its share of the bonds, so a formally empty shell has one too.", "What a shell has below the lowest energy that is counted, as in the 2s bands of N, O and F, is left out, so its count can be short.", "Energies are from the valence-band top, and states are counted down to −12 eV, or −17 for Ga 4s. A shell may have gaps between its marks, so its centre is a mean and needn't be a level. Weight in a distant band can pull a mark far out, and the centre too.", "The shares of the highest filled and the lowest empty state are means over any states that are degenerate with them. Those within 0.3 eV can differ, since a flatter band nearby can outweigh that state.", "The remaining notes are on the crystal's structure and ground state.", "The gap of a halide in r²SCAN is typically 25 to 35% too narrow, by our tests."], "caution": "Some of these results are doubtful; see the notes after them.", "values": {"filled_shells": {"Ga 4s": {"electrons_per_atom": 0.5, "centre_eV": -5.37, "lower_mark_eV": -6.0, "upper_mark_eV": -2.6}, "Ga 4p": {"electrons_per_atom": 0.6, "centre_eV": -3.52, "lower_mark_eV": -4.6, "upper_mark_eV": -1.3}, "O 2p": {"electrons_per_atom": 4.9, "centre_eV": -1.34, "lower_mark_eV": -4.7, "upper_mark_eV": -0.1}, "F 2p": {"electrons_per_atom": 5.6, "centre_eV": -2.91, "lower_mark_eV": -4.8, "upper_mark_eV": -1.4}}, "shares_within_0.3_eV_of_the_valence_band_top_percent": {"O 2p": 76, "F 2p": 20, "Ga 4p": 1, "Ga 4s": 1, "the rest": 3}, "shares_within_0.3_eV_of_the_conduction_band_bottom_percent": {"Ga 4s": 41, "F 2p": 6, "O 2p": 5, "Ga 4p": 2, "the rest": 47}, "shares_of_the_highest_filled_state_percent": {"O 2p": 78, "F 2p": 18, "Ga 4s": 1, "the rest": 4}, "shares_of_the_lowest_empty_state_percent": {"Ga 4s": 40, "F 2p": 4, "O 2p": 4, "the rest": 51}}, "structure": {"cell": {"a": 5.802, "c": 5.154}, "sites": [["Na", "1a", 0, 0, 0], ["Ga", "3f", 0.5, 0, 0.5], ["O", "2d", "1/3", "2/3", 0.3307], ["F", "6i", 0.1715, 0.8285, 0.7108]], "relaxed_in": "r²SCAN", "starting_structure": "a calculated one, made by putting other elements into a structure from the Materials Project or the Crystallography Open Database and relaxing it with the learned potential PET-OMat"}, "ground_state": {"method": "r²SCAN", "program": "our DFT code", "energy_above_hull_meV_per_atom": 39, "magnetic_order": "none"}, "notes_on_the_results": {"notes": ["The rest of the states lies in shells that aren't named, such as most elements' outer s, or in no orbital, as between the atoms. At the conduction-band bottom it is so large that the named shells are a poor description. Most metals' empty p shells aren't projected on, so their neighbours' counts and shares take in part of that weight."]}, "run_times": {"this_property": ["Our DFT code, r²SCAN single point with density of states (12 atoms, 5×5×5 k-mesh, 11×11×11 k-mesh for the density of states): 12 s on 16 vCPUs (Intel Xeon)."]}}